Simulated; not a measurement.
{"step": "MoF6* → MoF5* + F*", "face": "tetragonal MoSi₂(110)", "about": "Part of a network of reactions for the thermal atomic layer deposition of MoSi2 on itself. The slab was cut from the crystal at rev-vdW-DF2's lattice (a = 3.215, c = 7.867 Å), and is 6.8 Å thick, with its lowest 50% of atoms held and Mo and Si outermost. In rev-vdW-DF2 its surface energy is 8% above that of the lowest face that was tried, (112), at chemical potentials midway between those of the film's equilibria with its two neighbouring solids. In rev-vdW-DF2's tests of this slab with Cl, CO and an adatom, a finer k-mesh than the energies' moved an energy of adsorption by up to 0.005 eV (0.2%), a wider cell (where the site was the same) by 0.007 eV (0.3%), and more held layers by 0.04 eV (2.1%), where the percentages are of those energies' mean size. The film is taken to be this form of the crystal, though it may grow in another, or be amorphous.", "method": "Plane-wave PAW DFT in our DFT code. rev-vdW-DF2 made the structures and vibrations, from starts that learned potentials proposed, and r²SCAN+rVV10, optB88-vdW and RPBE are single points on those structures. optB88-vdW is close kin to rev-vdW-DF2, so their agreement shows little, and RPBE has no dispersion, so it binds large fragments too weakly. A star marks what is adsorbed. Each fragment is alone in its cell on a clean face, where a film that grows is crowded and rough. Energies are electronic, with no zero-point energy unless they say so. The slab is Mo28Si56, with its lowest 42 atoms held, in a cell of 1.25 nm² by 25 Å, with a dipole correction. Its k-mesh is 2×2 shifted for structures and 3×3 for energies, which are extrapolated from a Gaussian smearing of 0.2 eV. Each energy had a search for lower electronic states. rev-vdW-DF2's also tested for a magnet, and the other methods have spin only where it found one. Wavenumbers are with the slab held still, so by the reduced mass the stretch of a bond to one of its atoms is too low, by up to about half where that atom is much the lighter. Reactants and products are each at their lowest found, and apart, from runs that aren't among those timed here. For a metal complex that any cycle doses, a whole silane, H2, O2, O3 and N2O, that is only among the forms in which it lands from the gas. Free molecules and solids were relaxed in rev-vdW-DF2 too, in cells and meshes of their own, and each method has one cutoff for them and the slab. Atoms count as bonded within 1.22 times the sum of their covalent radii plus 0.1 Å, and hollows of different stacking aren't told apart.", "search": "The learned potential PET-MAD began 18 scans and 40 guesses with the bonds half made, and refined the lowest. Another learned potential climbed from 32 copies of the lowest tops. DFT tried 1 of the lowest paths, and a lower one may exist. Moves between sites and conformers are taken to be faster than the step. One calculator jumped between all these structures, which is the likely cause of any warning on its trajectory's energy.", "known_errors": ["Against 15 barriers of small molecules on Ru, Rh, Ir and NiAl, derived from measurements (three are those of functionals that match molecular beams, one of them RPBE), the mean absolute error was 0.41 eV (46% of the mean size) in rev-vdW-DF2, 0.50 (55%) in r²SCAN+rVV10, 0.35 (39%) in optB88-vdW and 0.16 (18%) in RPBE. On average rev-vdW-DF2 put the 7 from the gas 0.56 eV (77%) too low, the 5 splittings on the surface 0.29 eV (31%) too low and the 3 recombinations 0.28 eV (22%) too high. In rev-vdW-DF2, 29 differences between them of over 0.2 eV (0.87 on average) were 58% off, and 86% had the right sign. So rev-vdW-DF2 missed our pass mark (0.2 eV and 25%, with differences under 50% off and 85% right in sign). RPBE met it. Trends between faces are barely tested. No measured case had a halogen, a precursor or a large ligand, or was on Mo or a silicide.", "In all 26 whole reactions that were checked against tabulated enthalpies (of metal halides, carbonyls and RuO₄), all four methods put the way from the gaseous precursor to the film too far uphill, by a mean 1.6 to 1.9 eV a molecule (47% to 57% of the mean size). Their spread doesn't show this error, and how it's shared among the steps is unknown.", "A random 162 steps were searched again on PET-MAD alone, about three times as hard and from another seed. In rev-vdW-DF2 its top was over 0.1 eV lower (about 14% of a typical barrier) in 24, and that much higher in 11. Only 10 of the lower ones were converged saddles that lead to the products, and those were at most 0.5 eV lower.", "As a test of the program alone, VASP made r²SCAN+rVV10 single points on the same structures for 1099 steps of smaller fragments without spin. Its barriers differed from our DFT code's by a mean 0.004 eV (0.6% of their mean size), and by at most 0.03."], "outcome": "The top is a saddle that was converged on DFT's forces, with a negative curvature along its mode. DFT relaxations from its two sides gave the structures before and after it. Those could stop at 0.05 eV/Å, so either may be a shelf and no true minimum. It's the highest point of a path of several stages, not all of which DFT followed. The reactants are still whole on both sides of this saddle, so it only changes how they're bound. A further search went on from there towards the products, and its top lies 0.04 eV lower in rev-vdW-DF2, though that is no converged saddle.", "top_above_the_reactants_eV": {"rev-vdW-DF2": 0.18, "r²SCAN+rVV10": 0.31, "optB88-vdW": 0.21, "RPBE": 0.42, "range": "0.24 eV, 86% of their mean size (0.13 eV without RPBE)"}, "top_above_the_free_molecule_eV": {"rev-vdW-DF2": -1.76, "r²SCAN+rVV10": -2.24, "optB88-vdW": -1.99, "RPBE": -0.71, "range": "1.53 eV, 91% of their mean size (0.48 eV without RPBE)", "signs": "agree"}, "reaction_energy_eV": {"rev-vdW-DF2": -1.81, "r²SCAN+rVV10": -1.55, "optB88-vdW": -1.68, "RPBE": -1.33, "range": "0.48 eV, 30% of their mean size (0.26 eV without RPBE)", "signs": "agree"}, "rates": {"about": "By transition-state theory, at kT/h over the highest in free energy of the top and the two sides, with no tunnelling, diffusion or count of equivalent paths. Where two fragments meet, a constant is per site, and is to be multiplied by both coverages. The adsorbate's atoms vibrate harmonically on a rigid slab, with imaginary modes and those under 50 cm⁻¹ raised to that, which understates the entropy of what is loosely bound.", "°C": [200, 300, 400], "forward": {"rev-vdW-DF2_zero_point_change_to_the_top_eV": -0.01, "rev-vdW-DF2_prefactor_over_the_top_at_300_°C_per_s": "4.0e+12", "log10_rate_constant_per_s": {"rev-vdW-DF2": [10.9, 11.2, 11.4], "r²SCAN+rVV10": [9.4, 10.0, 10.4], "optB88-vdW": [10.5, 10.9, 11.2], "RPBE": [8.2, 9.0, 9.6], "range": [2.7, 2.2, 1.8], "range_without_RPBE": [1.5, 1.2, 1.0]}}, "backward": {"rev-vdW-DF2_zero_point_change_to_the_top_eV": -0.03, "rev-vdW-DF2_prefactor_over_the_top_at_300_°C_per_s": "2.7e+13", "log10_rate_constant_per_s": {"rev-vdW-DF2": [-7.5, -3.8, -1.2], "r²SCAN+rVV10": [-6.2, -2.7, -0.3], "optB88-vdW": [-6.4, -2.9, -0.5], "RPBE": [-5.0, -1.7, 0.6], "range": [2.5, 2.1, 1.8], "range_without_RPBE": [1.3, 1.1, 0.9]}}, "from_the_gas": {"about": "Of an ideal gas that is trapped at every collision, and then either leaves or takes this step, on 15 sites a nm².", "collisions_per_site_and_s_at_10_Pa": [5600.0, 5100.0, 4700.0], "log10_chance_per_collision": {"rev-vdW-DF2": [0.0, 0.0, 0.0], "r²SCAN+rVV10": [0.0, 0.0, 0.0], "optB88-vdW": [0.0, 0.0, 0.0], "RPBE": [0.0, 0.0, 0.0], "range": [0.0, 0.0, 0.0], "range_without_RPBE": [0.0, 0.0, 0.0]}}}, "in_rev-vdW-DF2": {"apart": {"MoF6*": "F to 1 Mo; F to 1 Si (×2)", "MoF5*": "Mo to 2 Mo and 2 Si; F to 1 Mo (×2)", "F*": "F to 1 Mo"}, "along_the_path": {"before": {"eV_against_the_top_on_the_structures_mesh": -0.05, "parting_Mo1–F2_Å": 2.07, "bonded": "F to 1 Mo (×3)"}, "top": {"eV_against_the_top_on_the_structures_mesh": 0.0, "parting_Mo1–F2_Å": 2.13, "bonded": "Mo to 1 Si; F to 1 Mo (×3)"}, "after": {"eV_against_the_top_on_the_structures_mesh": -0.1, "parting_Mo1–F2_Å": 2.18, "bonded": "Mo to 1 Si; F to 1 Mo (×3)"}}, "at_the_top": {"bonds_to_the_slab_Å": {"Mo1–Si(s)": [3.06], "F2–Mo(s)": [2.15], "F5–Mo(s)": [2.16], "F7–Mo(s)": [2.22]}, "own_bonds_Å": {"Mo1–F2": 2.13, "Mo1–F3": 1.86, "Mo1–F4": 1.86, "Mo1–F5": 2.13, "Mo1–F6": 1.86, "Mo1–F7": 2.1}, "bader_charge_e": -1.35, "bader_charges_e": {"Mo1": 2.47, "F2": -0.72, "F3": -0.55, "F4": -0.55, "F5": -0.72, "F6": -0.56, "F7": -0.72}, "work_function_eV": {"clean": 4.45, "with_it": 5.79}, "d_band_centre_of_the_bonded_atoms_when_clean_eV": -0.11, "moment_of_the_cell_μB": 1.44, "largest_move_of_a_slab_atom_Å": 0.12, "wavenumbers_cm-1": "35i 44 46 68 77 89 157 171 187 194 199 221 257 273 275 341 369 373 625 637 656", "structure_Å": "Mo1 0.00 0.00 2.95; F2 1.11 1.57 2.03; F3 -0.99 -1.18 3.99; F4 -0.49 1.46 4.00; F5 0.47 -1.86 2.03; F6 1.64 -0.31 3.76; F7 -1.86 0.36 2.04; Si(s) -0.09 0.01 -0.11; Mo(s) 1.58 1.97 -0.03; Mo(s) 0.74 -2.44 -0.03; Mo(s) -2.63 0.50 -0.03"}}, "notes": ["MoF6* is taken as it lands from the gas, with no full bond from its Mo to the slab. A form with one may be much lower, and may be the one in which it lands on another face."], "run_times": ["a search for a fragment's poses with the learned potential PET-MAD (91 atoms): 548 s on 16 vCPUs (AMD EPYC).", "a search for a step's saddles with the learned potential PET-MAD, 2 runs (91 atoms): 1,159 to 1,852 s each on 16 vCPUs (AMD EPYC).", "rev-vdW-DF2 search for a saddle and its ends in our DFT code, with the learned potential PET-MAD choosing the steps, 3 runs (91 atoms): 521 to 3,003 s each on 16 vCPUs (Intel Xeon).", "rev-vdW-DF2 relaxation of a slab in our DFT code (84 atoms): 23 s on 16 vCPUs (AMD EPYC).", "rev-vdW-DF2 single point on a slab in our DFT code, with a search for lower electronic states, 3 runs (84 to 91 atoms): 23 to 313 s each on 16 vCPUs (AMD EPYC).", "r²SCAN+rVV10 single point on a slab in our DFT code, with a search for lower electronic states, 2 runs (84 to 91 atoms): 89 to 469 s each on 16 vCPUs (AMD EPYC).", "optB88-vdW single point on a slab in our DFT code, with a search for lower electronic states, 2 runs (84 to 91 atoms): 34 to 256 s each on 16 vCPUs (AMD EPYC).", "RPBE single point on a slab in our DFT code, with a search for lower electronic states, 2 runs (84 to 91 atoms): 37 to 556 s each on 16 vCPUs (AMD EPYC, Intel Xeon).", "searches for saddles and their ends with a learned potential, and not DFT (91 atoms): 29 s on one shared H100.", "rev-vdW-DF2 force constants of an adsorbate by finite differences in our DFT code, 2 runs (91 atoms): 396 to 652 s each on 16 vCPUs (AMD EPYC)."]}